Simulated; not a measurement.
{"title": "SbH₂* → SbH* + H*, at neighbouring atoms of two dimers in one row (Si–SbH₂ and Si–H) on Si(001)-2×1", "sort": "decomposition of an adsorbed fragment", "process": "epitaxy on Si from the vapour, or its doping, pretreatment or contamination", "equation": "SbH₂* → SbH* + H*", "surface": "Si(001)-2×1: rows of dimers, eight to a cell. It is clean but for the reacting site. The site is neighbouring atoms of two dimers in one row (Si and Si), of which the first bears SbH₂ and the second H. In the equation, * marks a group on the surface.", "series": [{"series": "decomposition of an adsorbed fragment, as the reaction changes (crystal: Si; face: (001)-2×1; cover of the other sites: none; site: neighbouring atoms of two dimers in one row; other atom's group: H)", "what_changes": "the reaction", "here": "SbH₂* → SbH* + H*, at neighbouring atoms of two dimers in one row (Si–SbH₂ and Si–H)"}, {"series": "decomposition of an adsorbed fragment, as the site changes (reaction: SbH₂* → SbH* + H*; crystal: Si; face: (001)-2×1; cover of the other sites: none; other atom's group: H)", "what_changes": "the site", "here": "at neighbouring atoms of two dimers in one row (Si–SbH₂ and Si–H)"}, {"series": "decomposition of an adsorbed fragment, as the crystal changes (reaction: SbH₂* → SbH* + H*; face: (001)-2×1; cover of the other sites: none; site: neighbouring atoms of two dimers in one row; other atom's group: H)", "what_changes": "the crystal", "here": "Si, at neighbouring atoms of two dimers in one row (Si–SbH₂ and Si–H)"}], "method": {"slab": "The slab has 7 atomic layers, and was built at the bulk's r²SCAN+rVV10 lattice constants. Its lowest two layers are held, as is the underside's ending of H. The top's reconstruction and cover were chosen, and weren't tested against others. For this record DFT relaxed all but the 64 held atoms of the slab's 148 (Si₁₁₂SbH₃₅), in a periodic cell of 15.37 by 15.37 Å at 90° (2.36 nm²) that is 25 Å high. Any DFT that went into making the slab beforehand, as for its lattice constants, was done in our DFT code, another plane-wave PAW code.", "dft": "Plane-wave PAW DFT in VASP 6.6.1, with a cutoff of 500 eV, the single k-point (0.25, 0.25), Gaussian smearing of 0.02 eV and a dipole correction. The PAW datasets are VASP's H_GW, Sb_GW and Si, whose projectors are applied in real space on slabs. Structures were converged on r²SCAN+rVV10's own forces, to 0.03 eV/Å unless a doubt says otherwise, by our optimiser, in which a learned potential only chooses the next point, or for some of this step's minima by a preconditioned L-BFGS on DFT's forces alone. Each energy is then a single point from a fresh start, with its total moment held at a whole number. Where a closed shell on a slab had orbitals that polarise easily, or a narrow gap, a start with opposed moments was tried too, and a triplet if that won, if the gap was narrow or, in r²SCAN+rVV10, if one atom had filled and empty levels close together. A molecule with a small gap was tried at other total moments. Other methods began from r²SCAN+rVV10's moments, and on a slab kept an open shell's total. The lowest state is given, and that search can miss a lower one. The values in HSE06-D3(BJ), rev-vdW-DF2 and RPBE are such single points on r²SCAN+rVV10's structures, and not those methods' own minima or saddles. RPBE has no dispersion term, so can put a state that dispersion binds, as it does a large adsorbed molecule, far too high. Short launches in RPBE start each run, seed its spins, and print the charges of r²SCAN+rVV10's orbitals, which they then hold still. Their energies and forces, of which VASP can warn, aren't used.", "search": "Paths were searched with the potential PET-MAD (PET-MAD-S 1.6, learned from r²SCAN without spin), with D3(BJ) added. From 5 choices of reacting atoms it relaxed 102 poses with the bonds half made, tried to climb from 13 of them to saddles, and drove the bonds from 10 other starts, and found 9 paths, repeats included. The choices were of these sorts: the group's H moves to a surface Si atom that is bonded to its site, and its Sb atom bonds to a surface Si atom that is bonded to its site; the group's H moves to a surface Si atom that is bonded to its site, and its Sb atom bonds to a surface Si atom that is two bonds from its site; the group's H moves to a surface Si atom that is two bonds from its site, and its Sb atom bonds to a surface Si atom that is bonded to its site; the group's H moves to a surface Si atom that is three or more bonds from its site, and its Sb atom bonds to a surface Si atom that is bonded to its site; the group's H moves to a surface Si atom that is three or more bonds from its site, and its Sb atom bonds to a surface Si atom that is two bonds from its site. 2 of the lowest paths were then tried in DFT. A path, or another reaction altogether, may exist.", "zero_point_terms": "They are harmonic, from the vibrations of 11 atoms at and around the reacting bonds, with all the others held. Each is for r²SCAN+rVV10's own states, and needn't suit a method whose value is between others. DFT's are from central differences of 0.03 Å, which soften the turning of an X–H, so that a free H₂'s or HF's reads up to about 200i cm⁻¹. "}, "known_errors": ["This sort of step missed our check against measurements. Against a barrier that we estimated from the measured lifetime of SiH₃ on Si(001) and an assumed prefactor, with zero-point terms added and the lowest of our mechanisms, r²SCAN+rVV10 was 0.34 eV too low (36% of its size). On the same structures the error was 0.34 eV (37%) in HSE06-D3(BJ), 0.53 eV (56%) in rev-vdW-DF2, 0.40 eV (43%) in RPBE. These checks, and any counts of repeated searches, are from calculations in our DFT code, another code. On our DFT code's structures for 81 cases, VASP's barriers and energies differed from that code's by a mean 0.016 eV in r²SCAN+rVV10 (1.4% of their mean size), by 0.009 eV or less in HSE06-D3(BJ) and RPBE (under 1%), and by 0.031 eV in rev-vdW-DF2 (3%). In the 38 quickest of 64 cases that were repeated whole, r²SCAN+rVV10's values differed by a median 0.013 eV (1%). But three of those searches ended with another path or site, and had values up to fourfold, or 1.5 eV, apart.", "In 94 random steps of this kind, a second search with two to four times the tries found a path more than 0.1 eV lower, or one with no barrier, in 6, where barriers averaged 1.0 eV. Six slower ones hadn't ended, and neither search can find a mechanism that wasn't among its routes.", "In our DFT code, a finer k-mesh moved barriers and reaction energies by under 0.01 eV on average (under 1%), and by 0.17 eV at most.", "Energies are electronic ones, extrapolated to no smearing, with no zero-point, thermal or entropy terms and no spin–orbit coupling. They hold for this slab and coverage, and the slab's size wasn't varied for this case."], "reacting_bonds": {"where_the_product's_search_began": "the group's H moves to a surface Si atom that is three or more bonds from its site, and its Sb atom bonds to a surface Si atom that is bonded to its site", "bonds_to_form": ["H147–Si10", "Sb146–Si12"], "bonds_to_break": ["Sb146–H147"]}, "outcome": "No path for this step was found, so the barrier is unknown. One search ended thus: “The search hadn't ended after 73 DFT calculations.” The product is the lowest that a separate search with the potential found, relaxed by DFT.", "values": [{"quantity": "barrier", "definition": "No path was found.", "eV": null}, {"quantity": "reaction energy"}], "notes": ["HSE06-D3(BJ)'s exact exchange is on VASP's coarser grid (PRECFOCK = Fast). "], "states": {"about": "All of these are r²SCAN+rVV10's, unless a key names another method. An atom's number is its place in the cell, and a bonded neighbour is any atom within about 1.3 times the sum of the covalent radii, which at a saddle can be a mere contact. Energies count from the surface before the step, with any arriving gas far away. Stiff vibrations are the harmonic ones above 1300 cm⁻¹, of the atoms around the reacting bonds alone. An atom's moment is that within its Voronoi cell. A slab's gap and edges are those of the whole thin slab at its k-points, surface states and underside included, so they aren't the material's own. Those points omit Γ, so they can overstate even the slab's gap, and serve only to compare states. The dipole is the whole cell's, and is positive where its positive end is on top. Bader's charges are left out where their basins were doubtful, and on a slab with covalent bonds between like atoms, where their signs can mislead. Hirshfeld's are on another scale, and are usually several times smaller. ", "in_order": [{"state": "the surface before the step", "is": "a minimum", "energy_eV": 0.0, "lengths_Å": {"H147–Si10": 3.53, "Sb146–Si12": 4.26, "Sb146–H147": 1.73}, "stiff_vibrations_per_cm": [1896, 1933], "bonded_neighbours_Å": {"Si10": "Si22 2.33, Si26 2.33, Si9 2.34", "Si12": "Si28 2.34, Si24 2.35, Si11 2.40", "Sb146": "H148 1.72, H147 1.73, Si11 2.60", "H147": "Sb146 1.73"}, "hirshfeld_charges_e": {"Si10": 0.1, "Si12": 0.01, "Sb146": 0.17, "H147": -0.07}, "moments_muB": {"cell": 0.0, "Si12": 0.63, "Si16": -0.62}, "gap_eV": {"r²SCAN+rVV10": 0.57, "HSE06-D3(BJ)": 0.92}, "band_edges_from_the_vacuum_eV": {"r²SCAN+rVV10": {"highest_filled": -5.18, "lowest_empty": -4.6}, "HSE06-D3(BJ)": {"highest_filled": -5.32, "lowest_empty": -4.4}}, "dipole_e_Å": -0.15}, {"state": "the surface after the step", "is": "a minimum", "lengths_Å": {"H147–Si10": 1.49, "Sb146–Si12": 2.62, "Sb146–H147": 6.01}, "stiff_vibrations_per_cm": [1884, 2162], "bonded_neighbours_Å": {"Si10": "H147 1.49, Si22 2.36, Si26 2.36, Si9 2.40", "Si12": "Si28 2.34, Si24 2.35, Si11 2.37, Sb146 2.62", "Sb146": "H148 1.73, Si11 2.61, Si12 2.62", "H147": "Si10 1.49"}, "hirshfeld_charges_e": {"Si10": 0.06, "Si12": -0.03, "Sb146": 0.12, "H147": -0.07}, "moments_muB": {"cell": 0.0, "Si16": 0.65, "Si9": -0.64}, "gap_eV": {"r²SCAN+rVV10": 0.73, "HSE06-D3(BJ)": 1.08}, "band_edges_from_the_vacuum_eV": {"r²SCAN+rVV10": {"highest_filled": -5.19, "lowest_empty": -4.46}, "HSE06-D3(BJ)": {"highest_filled": -5.35, "lowest_empty": -4.27}}, "dipole_e_Å": -0.07}]}, "structures": {"about": "Positions in Å of the reacting groups and the atoms that hold them, with the vacuum along +z. The slab is periodic in its plane, so two bonded atoms may be printed a cell apart. The minima and saddles are r²SCAN+rVV10's.", "the surface before the step": "Si9 0.64 7.68 15.25; Si10 2.86 7.69 14.54; Si11 8.40 7.69 14.98; Si12 10.79 7.67 14.91; Si22 3.74 5.65 13.80; Si24 11.41 5.69 13.80; Si26 3.74 9.71 13.80; Si28 11.44 9.61 13.78; Sb146 7.28 7.78 17.33; H147 5.75 7.58 16.56; H148 7.43 6.08 17.51", "the surface after the step": "Si9 0.81 7.68 14.93; Si10 3.21 7.69 14.96; Si11 8.46 7.69 14.87; Si12 10.83 7.67 14.86; Si22 3.73 5.70 13.79; Si24 11.41 5.65 13.80; Si26 3.73 9.67 13.79; Si28 11.43 9.64 13.76; Sb146 9.65 7.78 17.19; H147 3.70 7.69 16.37; H148 9.68 6.06 17.22"}, "run_times": ["relaxations with the learned potential PET-MAD and D3(BJ) (148 atoms): 88 s on 8 vCPUs (Intel Xeon).", "r²SCAN+rVV10 relaxation in VASP, with the learned potential PET-MAD choosing the steps, 12 runs (148 atoms): 913 to 19,079 s each on 32 vCPUs (AMD EPYC, Intel Xeon).", "r²SCAN+rVV10 single point in VASP, after a rough start in RPBE, 14 runs (148 atoms): 2,621 to 4,836 s each on 32 vCPUs (AMD EPYC, Intel Xeon).", "search for the step's paths with the learned potential PET-MAD and D3(BJ) (148 atoms): 3,653 s on 16 vCPUs (AMD EPYC).", "r²SCAN+rVV10 search for saddles and their ends in VASP, with the learned potential PET-MAD choosing the steps (148 atoms): 87,106 s on 32 vCPUs (AMD EPYC).", "search for the lowest product with the learned potential PET-MAD and D3(BJ) (148 atoms): 276 s on 16 vCPUs (Intel Xeon).", "rev-vdW-DF2 single point in VASP, after a rough start in RPBE, 2 runs (148 atoms): 706 to 1,238 s each on 16 vCPUs (AMD EPYC, Intel Xeon).", "RPBE single point in VASP, after a rough start in RPBE, 2 runs (148 atoms): 780 to 836 s each on 16 vCPUs (AMD EPYC, Intel Xeon).", "HSE06-D3(BJ) single point in VASP, after a rough start in RPBE, 2 runs (148 atoms): 2,550 to 2,652 s each on 32 vCPUs (Intel Xeon).", "r²SCAN+rVV10 force constants by finite differences in VASP, 2 runs (148 atoms): 18,271 to 30,772 s each on 32 vCPUs (AMD EPYC).", "r²SCAN+rVV10 relaxation in VASP, by a preconditioned L-BFGS, 4 runs (148 atoms): 2,136 to 4,473 s each on 32 vCPUs (AMD EPYC)."]}